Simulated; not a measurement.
{"formula": "GaSb", "space_group": "F-43m", "property": "a calculation that gave no result", "of": "relaxed structure and ground state", "method": {"name": "B3LYP", "program": "dft", "in_general": "The crystal is relaxed with density functional theory in a plane-wave PAW code, using B3LYP, a hybrid functional that was fitted to molecules, with a fifth of exact exchange, with spin. DFT starts from a learned potential's guess (PET-MAD or PET-OMat) where that lies near the starting structure, and from the starting structure too where the guess goes far. A few collinear magnetic orders are tried wherever a moment survives, and the relaxation keeps the starting symmetry unless such an order lowers it. All this is at 0 K, for perfectly ordered crystals, without zero-point energy, spin–orbit coupling, a Hubbard U or long-range dispersion forces. Here r²SCAN relaxes each crystal first and searches its magnetic orders. B3LYP then relaxes it again on a coarser k-mesh, and its energy is corrected to the usual mesh by the change that r²SCAN shows between the two. In HSE06, where we tested it, that leaves an error of about 2 meV per atom in an insulator, and up to 20 in a metal. Where both functionals give a crystal no moments and a gap of over 0.15 eV, and r²SCAN shows that the coarser mesh displaces its structure, that is corrected in the same way."}, "notes": ["Its times may leave out other runs that it had begun."], "structure": {"relaxed_in": null, "starting_structure": "a calculated one from the Materials Project", "before_relaxation": {"space_group": "F-43m", "cell": {"a": 6.137}, "sites": [["Ga", "4a", 0, 0, 0], ["Sb", "4c", 0.25, 0.25, 0.25]]}}, "notes_on_the_results": {"notes": ["Elemental Sb couldn't be calculated in B3LYP, for the formation energy, and our set-up then gave none of the crystal's values."]}}